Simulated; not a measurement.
{"formula": "Rh2Zn2Ga", "space_group": "P4/mbm", "property": "optical response and colour of a metal", "method": {"name": "r²SCAN", "program": "dft", "known_error": "In our tests on 21 metals, its reflectance near 633 nm missed the measured one by 4 percentage points in the median, but by 19 to 28 in copper, TiN and AuAl₂, and in an earlier test by 38 in VN."}, "notes": ["The spectrum is that of independent particles, without local fields or spin–orbit coupling. The free electrons' damping isn't calculated, but taken as 0.1 eV. The transitions between bands are smeared by 0.1 eV, and their lifetimes, which would smooth peaks and dips, are left out.", "A reflectance is a flat surface's at normal incidence, and the colour is that of its mirror reflection in daylight. They and ε are means over polarisations. The film is free-standing and has that mean ε, and the sunlight is AM1.5G. The sphere is far smaller than the wavelength, and a value for a range is a mean over photon energy.", "The lowest plasmon is taken as the first energy at which ε₁ rises through zero with an ε₂ under 2, or under 5 if that zero is sharp. The strongest peak of energy loss can lie far higher. Over 8 eV ε₁ often grazes zero, so the plasmon can be many eV wide, and another zero could have counted. Its energy hasn't been tested against measurement."], "values": {"unscreened_plasma_energy_of_free_electrons_eV": 4.77, "least_unscreened_plasma_energy_over_polarisations_eV": 2.82, "polarisation_of_plasmon_and_onset": "along c", "lowest_plasmon_eV": 13.8, "interband_onset_eV": null, "reflectance_percent": {"450 nm": 44, "550 nm": 48, "633 nm": 53, "650 nm": 56}, "permittivity_at_633_nm": {"ε1": 3.7, "ε2": 15}, "interband_ε2": {"0.5 eV": 12, "0.75 eV": 10, "1 eV": 9.2, "1.25 eV": 10, "1.5 eV": 18, "2 eV": 14, "3 eV": 13, "5 eV": 10}, "colour_CIELAB": {"L*": 75, "a*": 1, "b*": 4, "C*": 4}, "sunlight_absorbed_by_an_opaque_piece_percent": 46, "daylight_through_a_10_nm_film_percent": 31, "width_of_hyperbolic_range_eV": 0.77, "absorption_of_a_small_sphere_in_water_um2_per_um3": {"400 to 700 nm": 19, "700 to 1350 nm": 3.1}, "mean_interband_ε2_from_800_to_2500_nm": 11}, "structure": {"cell": {"a": 6.295, "c": 3.751}, "sites": [["Rh", "4g", 0.15, 0.65, 0], ["Zn", "4h", 0.3498, 0.8498, 0.5], ["Ga", "2a", 0, 0, 0]], "relaxed_in": "r²SCAN", "starting_structure": "a calculated one from the Alexandria database"}, "ground_state": {"method": "r²SCAN", "program": "dft", "energy_above_hull_meV_per_atom": 116, "magnetic_order": "none"}, "notes_on_the_results": {"notes": ["The free electrons' plasma energy is 4.77 eV (2.8 across c and 7.2 along c). The plasmon is given for light polarised along c, where the crystal conducts best. That polarisation's ε₁ first rises through zero at 2.97 eV, but with an ε₂ of 5.3 that is too damped to count as a plasmon. The lowest zero that is sharp, or has little loss, is the plasmon at 13.80 eV.", "Up to 8 eV, the mean ε₂ of the transitions between bands has a local peak of 19 at 1.6 eV. For light polarised along c, the ε₂ of the transitions between bands is already over 1 at 0.3 eV, the lowest energy that is looked at, so no onset is given. A clear window, in which it stays under 1 just above the plasmon, is looked for only where the plasmon lies under 5 eV.", "At 633 nm, by axis, ε is 8.5 + 19i across c and −5.9 + 5.2i along c. Depending on the polarisation, it reflects 48% across c and 63% along c, a contrast of 15 points.", "The absorption of a small sphere of it in water has no strong, clear peak between 0.5 and 5 eV, but rises to 43 μm² per μm³ by 5 eV. The sphere's plasmon needs ε₁ near −3.5 and a small ε₂.", "From 0.74 eV to 1.51 eV the crystal is hyperbolic: ε₁ is negative for one polarisation and positive for another, and in both larger in size than ε₂. The loss matters least at 1.05 eV, where ε is 17 + 7.7i across c and −40 + 18i along c. Its lower end is set by the positive ε₁, and just beyond it ε is 8.8 + 8.9i across c. Its upper end is set by the positive ε₁, and just beyond it ε is 23 + 24i across c."]}, "run_times": {"this_property": ["r²SCAN single point with independent-particle optics (10 atoms, 384 k-points, 96-point k-mesh for the optics, 140 bands, k·p interpolation between the k-points): 2.0 min on 4 vCPUs (Intel Xeon)."]}}